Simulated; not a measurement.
{"formula": "Sr5In2P6", "space_group": "Pbam", "property": "band gap under pressure", "method": {"name": "r²SCAN+rVV10, from cells of slightly less and more volume with the shape and atoms relaxed, at 0 K", "program": "dft", "known_error": "In our tests of r²SCAN on nine mostly stiff crystals without moments, the gap's dE/d ln V was on average 1.0 eV from the measured one and its dE/dP 7 meV per GPa, though a soft crystal's error per GPa can be many times that."}, "caution": "Some of these results are doubtful; see the notes after them.", "values": {"gap_slope_with_pressure_meV_per_GPa": 10.6, "gap_slope_with_log_volume_eV": -0.56, "least_direct_gap_slope_with_log_volume_eV": -0.56, "hydrostatic_bulk_modulus_GPa": 53.2}, "structure": {"cell": {"a": 11.792, "b": 13.554, "c": 4.27}, "sites": [["Sr", "2a", 0, 0, 0], ["Sr", "4g", 0.0846, 0.2558, 0], ["Sr", "4g", 0.1776, 0.5131, 0], ["In", "4h", 0.1727, 0.7152, 0.5], ["P", "4g", 0.1617, 0.8202, 0], ["P", "4h", 0.0157, 0.4174, 0.5], ["P", "4h", 0.1546, 0.1015, 0.5]], "relaxed_in": "r²SCAN+rVV10", "starting_structure": "a guess, made by putting other elements into another crystal's structure, and relaxing or resizing it with learned potentials"}, "ground_state": {"method": "r²SCAN+rVV10", "program": "dft", "energy_above_hull_meV_per_atom": 0, "band_gap_eV": 0.58, "magnetic_order": "none"}, "notes_on_the_results": {"notes": ["With 2% less and more volume (steps of 0.02 in ln V), and the shape and atoms relaxed, the pressure changes by +1.11 and −1.02 GPa, which is a bulk modulus of 53.2 GPa. Each 1% of volume changes a by 0.34%, b by 0.37% and c by 0.30%.", "The r²SCAN+rVV10 gap changes by +9 meV when squeezed and by −14 meV when stretched, so dE/d ln V is −0.56 eV and dE/dP is 10.6 meV per GPa.", "The gap stays direct, so the least direct gap has nearly the same slope.", "A slope of under 1 eV in the volume is within the method's error, so even its sign is unsure.", "The remaining notes are on the crystal's structure and ground state.", "At its size, the gap in r²SCAN+rVV10 is typically 20 to 40% too narrow, by our tests, and can be under half the real one."]}, "run_times": {"this_property": ["r²SCAN+rVV10 relaxation in a fixed cell, 6 runs (26 atoms, 72 k-points): from 20 s (1 step) to 53 s (5 steps) on 16 vCPUs (AMD EPYC), summing to 3.9 min.", "r²SCAN+rVV10 single point with band energies, 3 runs (26 atoms, 40 k-points, bands at 16 k-points): 14 to 17 s each on 16 vCPUs (AMD EPYC), summing to 46 s.", "Together these used 74 vCPU-minutes."]}}